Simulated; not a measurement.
{"formula": "CuInS2", "space_group": "I-42d", "property": "relaxed structure and ground state", "method": {"name": "PBEsol", "program": "dft", "in_general": "The crystal is relaxed with density functional theory in a plane-wave PAW code, using PBEsol, a GGA functional, with spin. DFT starts from a learned potential's guess (PET-MAD or PET-OMat) where that lies near the starting structure, and from the starting structure too where the guess goes far. A few collinear magnetic orders are tried wherever a moment survives, and the relaxation keeps the starting symmetry unless such an order lowers it. All this is at 0 K, for perfectly ordered crystals, without zero-point energy, spin–orbit coupling, a Hubbard U or long-range dispersion forces."}, "structure": {"cell": {"a": 5.483, "c": 11.046}, "sites": [["Cu", "4a", 0, 0, 0], ["In", "4b", 0, 0, 0.5], ["S", "8d", 0.2171, 0.25, 0.125]], "relaxed_in": "PBEsol", "starting_structure": "a measured one from the Crystallography Open Database", "before_relaxation": {"space_group": "I-42d", "cell": {"a": 5.523, "c": 11.12}, "sites": [["Cu", "4a", 0, 0, 0], ["In", "4b", 0, 0, 0.5], ["S", "8d", 0.214, 0.25, 0.125]]}}, "values": {"volume_Å3_per_atom": 20.75, "density_g_per_cm3": 4.85, "formation_energy_eV_per_atom": -0.509, "band_gap_eV": 0.0, "magnetic_order": "none"}, "measured": ["Measured at an unlisted temperature: a = 5.523 Å and c = 11.120 Å (Brandt et al., Solid State Communications, 1973; COD 9009929). The relaxed volume is 2.1% smaller. In the measured cell, the relaxed fractional coordinates put every atom within 0.02 Å of its measured place."], "notes_on_the_results": {"notes": ["Relaxed CuInS₂: space group I-42d, 8 atoms in the primitive cell, 20.75 Å³ per atom, 4.85 g/cm³", "Neighbours: Cu has 4 S at 2.28 Å [CuS₄ tetrahedron, angles 105 to 112°]. In has 4 S at 2.49 Å [InS₄ tetrahedron]. S has 2 Cu at 2.28 Å and 2 In at 2.49 Å. The shortest Cu–In distance is 3.88 Å, Cu–Cu 3.89 Å and In–In 3.89 Å.", "Formation energy: −0.509 eV per atom, from fcc Cu (space group Fm-3m), tetragonal In (space group I4/mmm) and orthorhombic S₈ (space group Fddd).", "Magnetism: no moments. No lower state came from starting with parallel spins.", "Band gap (PBEsol): none, or under 0.05 eV, as the valence and conduction bands touch or nearly do. They are at most 0.01 eV apart, and the search goes no further. The density of states at the Fermi level, averaged over about 0.1 eV, is under 0.02 per eV per atom."]}, "run_times": {"this_calculation": ["PBEsol single point, 5 runs (8 atoms): from 3 s (200 k-points, light settings) to 13 s (200 k-points, spin-polarised, light settings) on 4 vCPUs, summing to 44 s.", "PBEsol relaxation (8 atoms, 245 k-points, 5 steps): 19 s on 4 vCPUs (AMD EPYC).", "PBEsol single point with band energies, 2 runs (8 atoms, 245 k-points): 4 s (bands at 3 k-points) and 20 s (bands at 114 k-points) on 4 vCPUs (AMD EPYC).", "PBEsol single point with band energies (8 atoms, 245 k-points, bands at 399 k-points): 12 s on 16 vCPUs (AMD EPYC).", "Together these used 9.0 vCPU-minutes."]}}